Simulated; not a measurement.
{"material": "amorphous SiO₂/largely crystalline HfO₂ with an oxide layer of Al", "family": "dipole layers between amorphous silica and largely crystalline hafnia", "design": {"dopant": "Al", "codopant": null, "share": 50}, "added_cations_1e14_per_cm2": {"Al": 7.26}, "method": "Learned potentials made this structure. NEP89 quenched the two films, and PET-MAD relaxed them, and then, with every mass set to 25 u, melted the middle of the stack at 5000 K, held it at 3200 K for 4.5 ps, cooled it to 1400 K in 9 ps and then to 100 K, and relaxed it. r²SCAN at 500 eV (PAW, Γ point, dipole correction) then relaxed it for up to 12 steps, towards 0.12 eV/Å. Atoms tagged 0 stayed where the potentials put them, and those tagged 2 moved as one body. The undoped stacks' and crystalline oxides' values were calculated beforehand in the DFT code, with the same PAW files. A threshold shift is the vacuum step of a blank, which is the same stack with a layer of HfO₂, less this stack's.", "check_against_measurements": "This method missed its check: for six elements, differences between mean shifts were 0.32 V off, where 0.25 was allowed and predicting no change gives 0.44. That supports a large change's direction, and not its size. The other quantities are unchecked. Measured with Al alone, in other stacks: +40 mV for each 10¹⁴/cm² (Suarez-Segovia et al., IEEE Electron Device Letters), and +0.12 V for 0.56 nm of its oxide (Zheng et al., IEEE Transactions on Electron Devices, 2022).", "limits": "There is no silicon channel, gate metal or fixed charge, and the layer was put at the interface by hand. The potentials have no explicit long-range electrostatics. PET-MAD's energies favour large dipoles more than r²SCAN's do, so it probably exaggerates differences between layers. The slab's free faces can set its gap. The melt's height is fixed by an assumed volume for each oxide, which the added thickness mostly repeats.", "note": "This is one small glass. Its step scatters from glass to glass by 0.6 to 1.2 V, depending on the layer, so only the mean of many is a prediction. A state's shares are as the DFT code divides it among the atoms, and another division would give other shares.", "zero_of_the_shifts": "The blank only adds HfO₂ to HfO₂, which should shift nothing, yet its vacuum step lies 0.26 ± 0.05 V from that of the stack with no layer, for an unknown cause. So the zero of these shifts is unsure by about that much, and those from the blank were mostly more negative than the measured ones.", "threshold_shift_of_all_cells_V": {"mean": 0.183, "standard_error": 0.08, "cells": 128, "mean_from_the_stack_with_no_layer": 0.448}, "r2SCAN": {"vacuum_step_hafnia_less_silica_eV": -2.199, "slab_gap_eV": 3.683, "highest_filled_state_shares": {"O": 0.95, "Si": 0.04, "Hf": 0.01, "Al": 0.0}, "lowest_empty_state_shares": {"O": 0.4, "Si": 0.0, "Hf": 0.59, "Al": 0.01}, "threshold_shift_V": 0.675, "largest_force_left_eV_per_angstrom": 0.077, "dopants": {"Al": {"effective_coordination_number": 4.25, "oxygen_bond_angstrom": 1.793, "share_of_its_oxygens_on_Si": 0.31, "share_of_its_oxygens_on_Hf": 0.83}}, "Si_O_Si_bridges": 40, "oxygens_on_one_Si": 16, "O_O_bonds": 0}, "structure_from_the_learned_potentials": {"cell_angstrom": [10.5, 10.5, 28.0], "elements": "O Si Si O O O Si O O O O Si O Si Si O Si Si O O O Si Si O O O O O O O O O Si O O O Si Si O O O Si O O O O Si O Si O Si O O O O Si O O Si Si O O Si Si O O Si O Si O O O Hf O O Hf O O Hf O O O Hf Hf Hf O O Hf O O Hf O O Hf O O O Hf O O O O O O Hf Hf O O O O O O O O O O O Hf Hf O O O O O O Hf Hf O O Hf O O Hf Hf Hf O O O O Hf O Hf Hf Hf O O O Al O O O Al O Al Al O Al Al O Al O O O Al", "tags": "11011110011110101111101110110111100101000000001100000110011111001001000012212211222112212211122211111112211121121222122111212212221122222111122111111111111111111111", "positions_angstrom": [[1.615, 2.758, 9.643], [1.73, 8.032, 9.303], [0.545, 3.571, 8.755], [2.101, 4.564, 11.57], [10.085, 4.258, 9.918], [7.312, 4.265, 13.977], [4.878, 2.078, 11.6], [4.433, 6.752, 5.168], [5.133, 9.379, 5.664], [8.721, 9.146, 10.499], [4.855, 5.465, 9.408], [8.655, 4.938, 10.28], [8.614, 2.742, 12.146], [8.955, 9.348, 6.804], [2.438, 8.62, 11.911], [5.259, 4.156, 5.224], [1.722, 5.808, 12.541], [7.419, 8.807, 14.055], [10.486, 2.268, 16.31], [0.992, 9.106, 12.407], [8.47, 5.259, 11.862], [8.358, 6.497, 8.058], [9.831, 1.639, 12.071], [5.263, 1.859, 10.036], [3.262, 2.18, 11.638], [4.256, 7.725, 7.605], [8.718, 6.426, 9.626], [2.798, 3.19, 15.472], [6.817, 6.023, 7.982], [4.996, 5.084, 14.403], [2.039, 5.221, 14.09], [2.668, 8.935, 10.325], [5.872, 0.464, 9.385], [9.848, 2.943, 7.78], [9.446, 10.3, 8.018], [0.414, 7.717, 10.089], [4.066, 5.213, 5.602], [1.941, 2.99, 11.233], [5.896, 3.523, 7.634], [5.955, 1.586, 5.709], [10.474, 4.151, 5.491], [6.244, 3.152, 6.088], [1.408, 8.662, 7.841], [2.59, 8.597, 5.601], [10.284, 9.016, 5.879], [8.441, 7.936, 7.378], [5.807, 3.709, 13.869], [9.786, 0.944, 10.604], [6.064, 0.06, 6.322], [7.864, 3.404, 5.902], [1.165, 8.214, 6.308], [2.559, 4.74, 5.154], [1.379, 4.453, 7.657], [7.469, 0.703, 9.381], [0.761, 2.406, 12.173], [1.242, 4.994, 6.106], [0.971, 6.608, 6.137], [2.502, 6.603, 9.144], [8.597, 4.122, 12.997], [8.884, 10.461, 9.602], [5.433, 9.734, 10.332], [7.301, 4.207, 9.734], [9.262, 3.897, 6.566], [3.867, 6.323, 8.395], [9.698, 0.879, 13.507], [5.434, 0.229, 7.822], [4.122, 8.143, 6.007], [0.235, 6.348, 12.494], [6.134, 4.733, 8.695], [9.126, 5.378, 7.208], [7.634, 10.082, 6.165], [3.843, 5.244, 7.201], [9.127, 0.93, 15.414], [5.525, 7.651, 21.029], [5.524, 10.374, 20.836], [9.019, 10.369, 18.735], [9.025, 7.65, 21.028], [7.277, 5.164, 22.79], [0.765, 3.862, 15.268], [7.199, 6.342, 19.138], [9.027, 10.374, 20.836], [0.274, 2.724, 22.84], [9.025, 3.872, 22.417], [9.112, 4.994, 18.729], [5.41, 10.058, 18.729], [3.774, 5.165, 22.791], [9.023, 2.4, 21.028], [9.905, 8.079, 11.773], [3.774, 7.973, 22.843], [7.274, 2.723, 22.846], [2.027, 10.104, 18.761], [0.247, 1.081, 19.153], [0.638, 5.012, 16.772], [9.026, 9.121, 22.419], [0.275, 7.973, 22.842], [0.276, 10.415, 22.793], [7.302, 10.291, 14.815], [3.684, 2.008, 16.963], [3.849, 6.033, 19.13], [6.196, 8.651, 13.042], [9.158, 6.818, 17.421], [7.444, 9.096, 18.809], [0.242, 6.242, 19.287], [0.274, 5.165, 22.791], [2.025, 3.871, 22.417], [7.289, 7.61, 17.436], [2.424, 3.242, 18.101], [3.804, 0.946, 19.131], [7.275, 10.414, 22.793], [3.628, 8.935, 18.788], [5.506, 8.608, 17.306], [9.026, 5.124, 20.833], [3.389, 5.573, 16.713], [2.026, 10.374, 20.836], [5.525, 5.125, 20.834], [5.525, 2.4, 21.03], [5.587, 0.933, 17.215], [5.525, 3.871, 22.418], [7.274, 6.536, 21.317], [2.568, 8.973, 16.013], [9.284, 10.058, 16.792], [7.497, 3.876, 18.373], [2.025, 2.399, 21.028], [1.784, 7.215, 17.729], [3.775, 2.724, 22.843], [3.774, 1.284, 21.319], [5.58, 5.055, 18.612], [7.275, 7.973, 22.844], [2.024, 5.125, 20.834], [2.025, 9.121, 22.418], [5.142, 3.267, 17.85], [7.188, 7.617, 15.233], [0.274, 6.535, 21.316], [5.526, 9.121, 22.419], [0.273, 1.285, 21.318], [2.024, 7.651, 21.026], [3.775, 10.415, 22.794], [4.402, 7.629, 15.045], [0.181, 9.064, 18.834], [3.603, 7.663, 17.028], [0.021, 3.679, 18.828], [7.274, 1.285, 21.319], [3.774, 6.536, 21.316], [1.967, 5.2, 18.433], [5.478, 0.898, 12.512], [2.743, 7.039, 12.247], [7.616, 1.913, 16.227], [3.684, 9.275, 14.676], [1.99, 0.926, 17.281], [8.85, 8.561, 13.449], [5.47, 2.586, 14.946], [6.781, 2.33, 17.783], [4.382, 0.269, 15.19], [0.139, 7.519, 18.049], [5.277, 9.735, 12.048], [6.026, 6.047, 16.855], [3.393, 4.84, 15.147], [6.002, 0.926, 15.368], [9.811, 4.147, 14.035], [0.838, 2.323, 17.98], [3.609, 9.371, 12.818], [5.409, 3.452, 12.334], [7.352, 1.182, 19.102], [5.758, 6.561, 15.132]]}, "structure_after_r2SCAN": {"cell_angstrom": [10.5, 10.5, 28.0], "elements": "O Si Si O O O Si O O O O Si O Si Si O Si Si O O O Si Si O O O O O O O O O Si O O O Si Si O O O Si O O O O Si O Si O Si O O O O Si O O Si Si O O Si Si O O Si O Si O O O Hf O O Hf O O Hf O O O Hf Hf Hf O O Hf O O Hf O O Hf O O O Hf O O O O O O Hf Hf O O O O O O O O O O O Hf Hf O O O O O O Hf Hf O O Hf O O Hf Hf Hf O O O O Hf O Hf Hf Hf O O O Al O O O Al O Al Al O Al Al O Al O O O Al", "tags": "11011110011110101111101110110111100101000000001100000110011111001001000012212211222112212211122211111112211121121222122111212212221122222111122111111111111111111111", "positions_angstrom": [[1.575, 2.688, 9.624], [1.723, 8.019, 9.279], [0.545, 3.571, 8.755], [2.191, 4.439, 11.522], [10.082, 4.252, 9.926], [7.095, 4.221, 13.864], [4.739, 1.896, 11.578], [4.433, 6.752, 5.168], [5.133, 9.379, 5.664], [8.689, 9.157, 10.444], [4.862, 5.474, 9.412], [8.635, 4.906, 10.256], [8.478, 2.691, 12.068], [8.955, 9.348, 6.804], [2.286, 8.497, 11.925], [5.259, 4.156, 5.224], [1.635, 5.674, 12.423], [7.245, 8.58, 13.797], [10.303, 1.991, 16.053], [0.813, 8.889, 12.394], [8.318, 5.235, 11.817], [8.358, 6.497, 8.058], [9.734, 1.634, 11.938], [5.141, 1.728, 10.031], [3.122, 1.957, 11.66], [4.256, 7.725, 7.605], [8.698, 6.421, 9.647], [2.592, 2.953, 15.13], [6.817, 6.023, 7.982], [4.742, 4.987, 14.121], [1.805, 5.122, 13.992], [2.59, 8.905, 10.373], [5.828, 0.384, 9.381], [9.848, 2.943, 7.78], [9.446, 10.3, 8.018], [0.361, 7.693, 9.963], [4.066, 5.213, 5.602], [1.889, 2.885, 11.211], [5.896, 3.523, 7.634], [5.955, 1.586, 5.709], [10.474, 4.151, 5.491], [6.244, 3.152, 6.088], [1.408, 8.662, 7.841], [2.59, 8.597, 5.601], [10.284, 9.016, 5.879], [8.441, 7.936, 7.378], [5.617, 3.636, 13.704], [9.77, 0.998, 10.463], [6.064, 0.06, 6.322], [7.864, 3.404, 5.902], [1.165, 8.214, 6.308], [2.559, 4.74, 5.154], [1.379, 4.453, 7.657], [7.412, 0.685, 9.404], [0.637, 2.45, 12.157], [1.242, 4.994, 6.106], [0.971, 6.608, 6.137], [2.506, 6.598, 9.152], [8.405, 4.07, 12.921], [8.848, 10.47, 9.554], [5.362, 9.64, 10.29], [7.308, 4.165, 9.691], [9.262, 3.897, 6.566], [3.867, 6.323, 8.395], [9.603, 0.716, 13.253], [5.434, 0.229, 7.822], [4.122, 8.143, 6.007], [0.144, 6.134, 12.215], [6.134, 4.733, 8.695], [9.126, 5.378, 7.208], [7.634, 10.082, 6.165], [3.843, 5.244, 7.201], [8.96, 0.671, 15.109], [5.501, 7.348, 20.634], [5.5, 10.071, 20.441], [9.009, 10.038, 18.369], [9.0, 7.347, 20.633], [7.252, 4.861, 22.396], [0.578, 3.598, 15.043], [7.19, 6.03, 18.745], [9.003, 10.07, 20.441], [0.25, 2.42, 22.446], [9.0, 3.568, 22.022], [9.162, 4.672, 18.256], [5.415, 9.834, 18.35], [3.749, 4.862, 22.396], [8.998, 2.097, 20.633], [9.765, 7.887, 11.591], [3.75, 7.67, 22.448], [7.25, 2.42, 22.451], [2.063, 9.772, 18.211], [0.2, 0.749, 18.778], [0.353, 4.676, 16.612], [9.002, 8.817, 22.024], [0.251, 7.669, 22.447], [0.251, 10.112, 22.398], [7.088, 10.083, 14.476], [3.634, 1.758, 16.585], [3.839, 5.822, 18.786], [5.99, 8.355, 12.826], [9.106, 6.606, 16.99], [7.414, 8.786, 18.53], [0.176, 5.99, 18.9], [0.249, 4.862, 22.396], [2.001, 3.567, 22.022], [7.252, 7.361, 17.124], [2.36, 2.967, 17.783], [3.759, 0.651, 18.66], [7.25, 10.11, 22.398], [3.69, 8.606, 18.648], [5.495, 8.436, 16.944], [9.002, 4.821, 20.438], [3.324, 5.161, 16.524], [2.001, 10.07, 20.441], [5.501, 4.822, 20.44], [5.501, 2.096, 20.635], [5.594, 0.697, 16.811], [5.501, 3.568, 22.023], [7.25, 6.232, 20.922], [2.628, 8.925, 16.304], [9.031, 9.729, 16.415], [7.484, 3.624, 17.896], [2.001, 2.096, 20.633], [1.758, 6.825, 17.31], [3.75, 2.42, 22.448], [3.75, 0.981, 20.924], [5.576, 4.75, 18.258], [7.251, 7.669, 22.45], [2.0, 4.821, 20.439], [2.001, 8.817, 22.023], [5.111, 2.971, 17.571], [7.012, 7.384, 14.942], [0.25, 6.232, 20.921], [5.501, 8.818, 22.024], [0.249, 0.981, 20.923], [2.0, 7.348, 20.631], [3.75, 10.111, 22.399], [4.104, 7.469, 14.924], [0.181, 8.771, 18.329], [3.686, 7.258, 17.015], [0.022, 3.35, 18.647], [7.25, 0.982, 20.924], [3.75, 6.232, 20.922], [1.906, 4.861, 18.17], [5.341, 0.719, 12.533], [2.644, 6.925, 12.204], [7.489, 1.778, 15.733], [3.464, 9.149, 14.732], [1.888, 0.756, 16.882], [8.698, 8.367, 13.256], [5.235, 2.499, 14.757], [6.74, 2.066, 17.37], [4.113, 0.226, 15.002], [0.123, 7.206, 17.6], [5.063, 9.555, 11.98], [5.768, 5.929, 16.57], [3.193, 4.599, 14.918], [5.826, 0.787, 14.933], [9.591, 4.114, 13.967], [0.785, 2.03, 17.678], [3.426, 9.256, 12.855], [5.309, 3.299, 12.176], [7.338, 0.908, 18.686], [5.514, 6.462, 14.826]]}, "run_times": ["melt and quench of 2 cells with the learned potential PET-MAD, 64 runs (164 atoms): 2,243 to 5,578 s each on 4 vCPUs (AMD EPYC, Intel Xeon).", "r²SCAN relaxation, 128 runs (164 atoms): 92 to 671 s each on 16 vCPUs (AMD EPYC, Intel Xeon).", "HSE06 single point, 4 runs (164 atoms): 344 to 856 s each on 16 vCPUs (AMD EPYC, Intel Xeon)."]}